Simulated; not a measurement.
{"formula": "TaMo2O8", "space_group": "Cm", "property": "surface energy and band edges", "of": {"face": "(0 0 1)", "terminations": ["O, with Mo at 1.58 Å beneath it as cut", "O, with Mo at 1.75 Å beneath it as cut"]}, "method": {"name": "r²SCAN+U (U = 2.7 eV on Mo) on a slab", "program": "dft"}, "notes": ["The cut isn't flat, but goes round some atoms.", "The cut breaks 3.6 Mo–O (2.17 Å) bonds per nm², for the two new faces together.", "The slab's two sides differ, so its energy and stress are their means, and any pair of numbers is in the order of the terminations.", "With a U, the d or f electrons at a face may have several states, and no other was sought.", "The slab is bare and stoichiometric. A learned potential (PET-OMat) chose its cut.", "The values leave out spin–orbit coupling.", "The remaining notes are on the crystal's structure and ground state.", "The gap in r²SCAN+U may be too narrow, but a U on Mo or W can also open a gap in a crystal that is really a metal.", "r²SCAN+U can choose the wrong magnetic order, or give one to a crystal that really has none.", "A U can give moments to a compound with one d electron that really has none, as it does the metal SrVO₃, and VO₂, whose ions really pair."], "caution": "Some of these results are doubtful; see the notes after them.", "values": {"mean_surface_energy_J_per_m2": null, "ionisation_energy_eV": null, "electron_affinity_eV": null}, "structure": {"cell": {"a": 9.423, "b": 5.896, "c": 6.397, "beta": 96.24}, "sites": [["Ta", "2a", 0, 0, 0], ["Mo", "2a", 0.3617, 0, 0.3067], ["Mo", "2a", 0.6281, 0, 0.7107], ["O", "2a", 0.175, 0, 0.2404], ["O", "2a", 0.4055, 0, 0.5822], ["O", "2a", 0.6746, 0, 0.463], ["O", "2a", 0.8196, 0, 0.8572], ["O", "4b", 0.0837, 0.2287, 0.8494], ["O", "4b", 0.4309, 0.2476, 0.1986]], "relaxed_in": "r²SCAN+U (U = 2.7 eV on Mo)", "starting_structure": "a calculated one from the Alexandria database", "slab": {"atoms": 66, "thickness_A": 19.1, "surface_cell": {"a": 5.9, "b": 9.42, "gamma": 90.0}}}, "ground_state": {"method": "r²SCAN+U", "program": "dft", "energy_above_hull_meV_per_atom": 44, "magnetic_order": "antiferromagnetic"}, "notes_on_the_results": {"notes": ["Those differ slightly, which adds to the error of any difference between the runs, and can by itself fail a check.", "As cut, the slab has an electric field inside, from a polar cut or from charge that passes between its sides, and it wasn't relaxed. Another termination of this face needn't have one. Such a field tilts a slab's levels, and makes its energy depend on its thickness. So its figures are unreliable, and none is given as a value."], "on_the_method": {"known_error": "None applies, since it gives no value."}}, "run_times": {"this_property": ["The learned potential PET-OMat, first guess at the structure, which DFT may not use (22 atoms): 15 s on 4 vCPUs (AMD EPYC).", "The learned potential PET-OMat, screening and relaxations of candidate slabs, 4 runs: from 2.2 min (at most 96 atoms, 1 face) to 6.9 min (at most 96 atoms, 12 faces) on 16 vCPUs (Intel Xeon), summing to 16 min.", "r²SCAN+U single point (66 atoms, 12 k-points, spin-polarised, cell with vacuum): 8.5 min on 16 vCPUs (AMD EPYC).", "r²SCAN+U single point (110 atoms, 8 k-points, spin-polarised, cell with vacuum): 9.8 min on 32 vCPUs (AMD EPYC).", "r²SCAN+U single point, 12 runs (spin-polarised): from 13 s (22 atoms, 48 k-points) to 25 min (66 atoms, 60 k-points, cell with vacuum) on 16 vCPUs (AMD EPYC), summing to 55 min.", "r²SCAN+U single point, 3 runs (spin-polarised, cell with vacuum): from 15 min (110 atoms, 40 k-points) to 37 min (132 atoms, 25 k-points) on 32 vCPUs (AMD EPYC), summing to 70 min.", "r²SCAN+U relaxation in a fixed cell, 5 runs (spin-polarised): from 56 s (22 atoms, 56 k-points, 8 steps) to 19 min (110 atoms, 8 k-points, cell with vacuum, 17 steps) on 16 vCPUs (AMD EPYC), summing to 41 min.", "r²SCAN+U single point with band energies (110 atoms, 10 k-points, bands at 22 k-points, spin-polarised, cell with vacuum): 9.3 min on 16 vCPUs (AMD EPYC).", "r²SCAN+U single point with band energies (22 atoms, 24 k-points, bands at 1 k-point, spin-polarised): 22 s on 4 vCPUs (AMD EPYC).", "HSE06 single point with band energies, 2 runs (22 atoms, 24 k-points, bands at 4 k-points, spin-polarised): 56 to 60 s each on 16 vCPUs (AMD EPYC).", "PBEsol+U single point, 2 runs (22 atoms, 8 k-points, spin-polarised): 9 to 10 s each on 4 vCPUs (AMD EPYC).", "PBEsol+U search for the lowest filling of the orbitals (22 atoms, 8 k-points, spin-polarised, light settings): 37 s on 4 vCPUs (AMD EPYC).", "Together these used 78 vCPU-hours.", "These runs were for 4 cuts of its faces together."]}}